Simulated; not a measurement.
{"formula": "Y3InGe", "space_group": "Fmm2", "property": "relaxed structure and formation energy", "method": {"name": "r²SCAN", "program": "dft", "known_error": "On alloys and other crystals with few anions or none in our tests, it missed measured formation enthalpies by 0.05 eV per atom and volumes by 1.5% on average. Its competing phases and elements may have used any of our builds. Put on one zero, their energies agreed within 0.13 meV per atom in nine of ten, but about one magnetic run in fifty ended in another state."}, "notes": ["A learned potential took the relaxation's first steps, and DFT finished it. No distortion of lower symmetry was looked for, except any that an order of spins or orbitals brings, so the crystal may be unstable against one.", "The hull is built from a list of measured and predicted phases of these elements, in the same method. Most of those were relaxed by a learned potential and then loosely by DFT, which in a few left the potential's cell as it was.", "In our tests the cohesive energies of 22 transition metals missed by 0.4 eV per atom on average, and a compound carries its elements' errors in proportion.", "The states at the Fermi level are averaged over about 0.1 eV.", "A label such as Y1 counts that element's sites, in the structure's order.", "The formation energy is relative to hcp Y (ferromagnetic in r²SCAN, unlike the real metal; the moments lower that metal by about 40 meV per Y atom), tetragonal In and diamond Ge.", "Our list of phases has no other structure of this formula, so none was compared."], "caution": "Some of these results are doubtful; see the notes after them.", "structure": {"cell": {"a": 16.544, "b": 16.779, "c": 15.204}, "sites": [["Y", "4a", 0, 0, 0], ["Y", "4a", 0, 0, 0.2158], ["Y", "4a", 0, 0, 0.4933], ["Y", "4a", 0, 0, 0.7118], ["Y", "8c", 0, 0.1699, 0.8536], ["Y", "8d", 0.1723, 0, 0.3529], ["Y", "16e", 0.1127, 0.1823, 0.2117], ["Y", "16e", 0.1143, 0.1834, 0.4862], ["Y", "16e", 0.1792, 0.1168, 0.9867], ["Y", "16e", 0.182, 0.116, 0.7185], ["In", "8b", 0.25, 0.25, 0.3511], ["In", "8c", 0, 0.1716, 0.652], ["In", "8d", 0.1723, 0, 0.1503], ["In", "8d", 0.1743, 0, 0.5534], ["Ge", "8b", 0.25, 0.25, 0.1007], ["Ge", "8c", 0, 0.1217, 0.3511], ["Ge", "8c", 0, 0.1743, 0.0448], ["Ge", "8d", 0.1208, 0, 0.854]], "relaxed_in": "r²SCAN", "before_relaxation": {"source": "a guess, made by putting other elements into another crystal's structure, and relaxing or resizing it with learned potentials", "space_group": "Fmm2", "cell": {"a": 16.547, "b": 16.7, "c": 15.312}, "sites": [["Y", "4a", 0, 0, 0], ["Y", "4a", 0, 0, 0.2233], ["Y", "4a", 0, 0, 0.4898], ["Y", "4a", 0, 0, 0.7151], ["Y", "8c", 0, 0.1739, 0.8553], ["Y", "8d", 0.1769, 0, 0.3545], ["Y", "16e", 0.1132, 0.1823, 0.2119], ["Y", "16e", 0.115, 0.1838, 0.4896], ["Y", "16e", 0.1784, 0.1171, 0.9902], ["Y", "16e", 0.1822, 0.1167, 0.7187], ["In", "8b", 0.25, 0.25, 0.3529], ["In", "8c", 0, 0.1716, 0.6542], ["In", "8d", 0.1718, 0, 0.1532], ["In", "8d", 0.1737, 0, 0.554], ["Ge", "8b", 0.25, 0.25, 0.1029], ["Ge", "8c", 0, 0.1263, 0.3528], ["Ge", "8c", 0, 0.1757, 0.0448], ["Ge", "8d", 0.1233, 0, 0.8558]]}}, "values": {"formation_energy_eV_per_atom": -0.773, "energy_above_hull_meV_per_atom": 6, "cohesive_energy_eV_per_atom": 4.5, "band_gap_eV": 0.0, "states_at_fermi_level_per_eV_per_atom": 0.6, "unenhanced_sommerfeld_coefficient_mJ_per_K2_per_mol_of_atoms": 1.41, "density_g_per_cm3": 5.72, "volume_Å3_per_atom": 26.38, "magnetic_order": "ferromagnetic", "kind_of_order_is_decided_in_this_method": false, "net_moment_μB_per_formula_unit": 0.28, "dimensions_of_bonding": 3, "is_polar": true, "nearest_neighbours_Å": {"Y–Ge": 2.9, "In–In": 2.94, "Y–In": 3.02}, "neighbours": {"Y1": "4 Ge (2 at 2.99 and 2 at 3.00 Å), 7 Y (1 at 3.28, 4 at 3.56 and 2 at 3.62 Å) and 2 In at 3.65 Å", "Y2": "2 Ge at 2.90 Å, 2 In at 3.02 Å and 7 Y (1 at 3.28, 2 at 3.53 and 4 at 3.58 Å)", "Y3 and Y4": "2 Ge at 2.94 to 2.97 Å, 4 In (2 at 3.02 to 3.03 and 2 at 3.76 Å) and 7 Y at 3.32 to 3.61 Å", "Y5": "4 Ge (1 at 2.91, 2 at 3.48 and 1 at 3.50 Å), 1 In at 3.07 Å and 10 Y at 3.57 to 3.78 Å", "Y6": "2 In at 3.05 and 3.08 Å (179° apart), 3 Ge (1 at 3.42 and 2 at 3.51 Å) and 10 Y at 3.53 to 3.86 Å", "Y7 and Y8": "3 Ge at 2.98 to 3.17 Å, 3 In at 3.16 to 3.39 Å and 7 Y at 3.52 to 3.87 Å", "Y9": "3 Ge (1 at 2.97, 1 at 3.06 and 1 at 3.24 Å), 3 In (1 at 3.17, 1 at 3.26 and 1 at 3.28 Å) and 6 Y at 3.52 to 3.76 Å", "Y10": "2 Ge at 3.01 and 3.09 Å, 4 In at 3.18 to 3.31 Å and 5 Y at 3.57 to 3.76 Å", "In1": "8 Y at 3.22 to 3.31 Å", "In2": "9 Y (8 at 3.02 to 3.31 and 1 at 3.76 Å) and 1 Ge at 3.06 Å", "In3 and In4": "1 In at 2.94 Å and 9 Y at 3.02 to 3.76 Å", "Ge1": "8 Y (4 at 3.05, 2 at 3.06 and 2 at 3.09 Å) [square antiprism]", "Ge2 and Ge4": "9 Y (6 at 2.90 to 3.01 and 3 at 3.42 to 3.51 Å)", "Ge3": "8 Y at 2.91 to 3.24 Å and 1 In at 3.06 Å"}, "shortest_distances_of_other_pairs_Å": {"Ge–Ge": 4.0}, "lowest_mixture_of_other_formulas": [{"formula": "Y5Ge3", "space_group": "P6_3/mcm", "share_of_atoms": 0.457, "formation_energy_eV_per_atom": -0.927, "structure_is_from": "the Materials Project"}, {"formula": "Y3In2", "space_group": "I4/mcm", "share_of_atoms": 0.393, "formation_energy_eV_per_atom": -0.592, "structure_is_by_analogy": true}, {"formula": "Y11In6Ge4", "space_group": "I4/mmm", "share_of_atoms": 0.15, "formation_energy_eV_per_atom": -0.823, "structure_is_from": "the Materials Project"}], "energy_above_that_mixture_meV_per_atom": 6}, "notes_on_the_results": {"notes": ["The relaxed crystal is itself among the listed phases, one built by analogy with a form of La₃InGe.", "The magnetic order is undecided, since the lowest states are too close to rank with confidence. DFT often gives a metal weak moments that the real one lacks, so this one's may not be real."]}, "run_times": {"relaxation_and_ground_state": ["The learned potential PET-MAD, first guess at the structure, which DFT may not use (40 atoms): 10 s on 4 vCPUs (AMD EPYC).", "r²SCAN single point, 12 runs: from 37 s (40 atoms, 45 k-points, light settings) to 18 min (40 atoms, 105 k-points, spin-polarised) on 16 vCPUs (Intel Xeon), summing to 78 min.", "r²SCAN relaxation, 2 runs (40 atoms, 4×4×4 k-mesh): 2.7 min (6 steps) and 24 min (spin-polarised, 9 steps) on 16 vCPUs (Intel Xeon).", "r²SCAN single point with band energies (40 atoms, 105 k-points, bands at 46 k-points, spin-polarised): 22 min on 16 vCPUs (Intel Xeon).", "Together these used 34 vCPU-hours."]}}